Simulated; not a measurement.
{"formula": "Rb2Tl3NpS6", "space_group": "C2/m", "property": "refractive index and optical absorption", "method": {"name": "r²SCAN+rVV10 by independent particles, moved to HSE06's gap, without excitons, local fields, phonons or spin–orbit coupling", "program": "dft", "known_error": "In our tests on 54 crystals with direct gaps over 1.2 eV, it missed the refractive index measured below the gap by 3% on average, while Abbe numbers were about a quarter too high, and absorption near the edge was often only half the measured."}, "notes": ["The onsets share the error of HSE06's gap. In our three tests on gaps that end in an empty f level, HSE06 without spin–orbit coupling lay 0 to 1.1 eV above the measured optical gap.", "Coordinates of k are in the reciprocal axes of the conventional cell.", "The remaining notes are on the crystal's structure and ground state.", "Without spin–orbit coupling, a narrow gap in r²SCAN+rVV10 of a compound of Sb, Te, Hg or Tl can be too wide as well as too narrow.", "With spin–orbit coupling a gap in r²SCAN+rVV10 is usually too narrow, so it needn't be nearer the real one than the gap without."], "caution": "Some of these results are doubtful; see the notes after them.", "values": {"refractive_index_at_long_wavelengths": 2.61, "electronic_permittivity": 6.8, "refractive_index_at_589_nm": 3.26, "refractive_index_at_589_nm_by_polarisation": {"along b": 2.95, "at 12° from a": 3.08, "at 32° from c": 3.7}, "birefringence_at_long_wavelengths": 0.321, "birefringence_at_589_nm": 0.749, "abbe_number": null, "onset_of_direct_absorption_at_1_per_μm_eV": 2.15, "onset_above_band_gap_eV": 0.41, "onset_of_direct_absorption_at_10_per_μm_eV": 2.27, "direct_absorption_at_589_nm_per_μm": 0.5, "efficiency_of_an_ideal_solar_cell_0.5_μm_thick_by_direct_absorption_percent": 17.4}, "structure": {"cell": {"a": 7.81, "b": 13.528, "c": 7.187, "beta": 110.64}, "sites": [["Rb", "4g", 0, 0.1676, 0], ["Tl", "2c", 0, 0, 0.5], ["Tl", "4h", 0, 0.3413, 0.5], ["Np", "2b", 0, 0.5, 0], ["S", "4i", 0.3107, 0, 0.2269], ["S", "8j", 0.2027, 0.3714, 0.2135]], "relaxed_in": "r²SCAN+rVV10", "starting_structure": "a calculated one from the Alexandria database"}, "ground_state": {"method": "r²SCAN+rVV10", "program": "dft", "energy_above_hull_meV_per_atom": 144, "magnetic_order": "none"}, "notes_on_the_results": {"notes": ["Every transition is moved up by 1.03 eV, which makes the least direct gap 1.78 eV, as in HSE06. The band gap in HSE06 is 1.74 eV, and without phonons nothing is absorbed between the two.", "The transition across r²SCAN+rVV10's least direct gap, at a point near k = (0.21, 0, −0.07), is forbidden or nearly so: its Kane energy 2|p|²/m is under 0.01 eV. No transition at that point up to 3.0 eV higher has a mean Kane energy of 1 eV.", "Direct absorption that is under 1 per μm, but can still matter in a thick piece, begins at the least direct gap of 1.78 eV.", "The polarisations' onsets lie close together: their spread, from where one reaches 1 per μm to where all do, is 0.06 eV.", "Up to 9 eV, the mean ε₂, smoothed by 0.1 eV, has peaks of 7.7 at 2.7 eV, 6.2 at 3.3 eV, 11 at 5.5 eV and 6.3 at 7.2 eV.", "Light of 589 nm lies above the direct gap, so the index there is the real part of a complex one, which we haven't tested and which can change fast with the wavelength. The mean index rises by 0.3460 from 656 to 486 nm, for an Abbe number of 6.6, which doesn't count, since the crystal absorbs at or near those wavelengths.", "Sunlight (AM1.5G) offers 21.3 mA/cm² above the band gap of 1.74 eV, of which a film 500 nm thick on a mirror, with no reflection at its front, absorbs 13.2. With only the radiative loss of a perfect absorber with that gap, a film's efficiency would be 17.4%. That is as uncertain as the absorption near the edge.", "The shift exceeds the gap that it corrects, so the strength of the absorption near the edge is uncertain. With an empty 5f shell, the real absorption can begin far under HSE06's gap. UO₃'s begins about 1 eV under it (Wei et al., Chem. Sci. 16, 6744, 2025), and uranyl salts absorb from 2.5 eV (Skrodzki et al., Sci. Rep. 8, 11629, 2018), though our HSE06 gives UO₂F₂ a gap of 5.0 eV. If p, d or f levels of Tl and Np form a band edge, spin–orbit coupling mixes them, which can brighten a weak or forbidden transition, though not one that parity forbids. r²SCAN+rVV10 misplaces the f levels of Np, so the transitions from or to them are unreliable.", "Spin–orbit coupling, which is left out, narrows the least direct gap by 0.37 eV, and may move the onsets by as much. The absorption at 589 nm could then be much stronger. A solar cell's efficiency could be far from this one."]}, "run_times": {"this_property": ["HSE06 single point with band energies (12 atoms, 40 k-points, bands at 4 k-points): 3.7 min on 16 vCPUs (Intel Xeon).", "r²SCAN+rVV10 single point with independent-particle optics, 2 runs (12 atoms, 96 k-points): 27 s (1 k-point for the optics, 32 empty bands) and 9.5 min (75 empty bands, k·p interpolation between the k-points) on 16 vCPUs (Intel Xeon).", "Together these used 3.6 vCPU-hours."]}}